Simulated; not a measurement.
{"material": "amorphous SiO₂/largely crystalline HfO₂ with an oxide layer of Ta, at 10.9×10¹⁴ cations/cm²", "family": "thinner and thicker dipole layers between amorphous silica and largely crystalline hafnia", "design": {"dopant": "Ta", "codopant": null, "share": 50, "cations": 12}, "added_cations_1e14_per_cm2": {"Ta": 10.88}, "method": "Learned potentials made this structure. NEP89 quenched the two films, and PET-MAD relaxed them, and then, with every mass set to 25 u, melted the middle of the stack at 5000 K, held it at 3200 K for 4.5 ps, cooled it to 1400 K in 9 ps and then to 100 K, and relaxed it. r²SCAN at 500 eV (PAW, Γ point, dipole correction) then relaxed it for up to 12 steps, towards 0.12 eV/Å. Atoms tagged 0 stayed where the potentials put them, and those tagged 2 moved as one body. The undoped stacks' and crystalline oxides' values were calculated beforehand in the DFT code, with the same PAW files. A threshold shift is the vacuum step of a blank, which is the same stack with a layer of HfO₂, less this stack's. The blank's layer has as many cations as this one. What HSE06 adds to the blank is taken from a blank with eight. No cell was tested for whether bonds still join the silica to the hafnia.", "check_against_measurements": "At this dose the method failed its check. With La, Al and Y, mean shifts from the blank were 0.37 V off, where predicting no shift gives 0.29, though the three came out in the measured order. From the stack with no layer, which wasn't the check's zero, they were 0.20 V off. The measured values were interpolated or scaled from other doses, and the other elements and quantities are unchecked at this one. Measured with Ta alone, in other stacks: about +0.1 V from a cap of unknown dose (Sato et al., VLSI Symposium 2008).", "limits": "There is no silicon channel, gate metal or fixed charge, and the layer was put at the interface by hand. The potentials have no explicit long-range electrostatics. PET-MAD's energies favour large dipoles more than r²SCAN's do, so it probably exaggerates differences between layers. The slab's free faces can set its gap. The melt's height is fixed by an assumed volume for each oxide, which the added thickness mostly repeats.", "note": "This is one small glass. Its step scatters from glass to glass by 0.6 to 1.2 V, depending on the layer, so only the mean of many is a prediction. A state's shares are as the DFT code divides it among the atoms, and another division would give other shares.", "zero_of_the_shifts": "The blank only adds HfO₂ to HfO₂, which should shift nothing, yet its vacuum step lies 0.41 ± 0.05 V from that of the stack with no layer, for an unknown cause. So the zero of these shifts is unsure by about that much, and those from the blank were mostly more negative than the measured ones. This layer's mean shift is negative from the blank and positive from the stack with no layer, so the calculation doesn't show which way it moves a threshold.", "threshold_shift_of_all_cells_V": {"mean": -0.365, "standard_error": 0.061, "cells": 128, "mean_from_the_stack_with_no_layer": 0.045}, "r2SCAN": {"vacuum_step_hafnia_less_silica_eV": -1.389, "slab_gap_eV": 3.348, "highest_filled_state_shares": {"Si": 0.0, "O": 0.95, "Hf": 0.03, "Ta": 0.02}, "lowest_empty_state_shares": {"Si": 0.0, "O": 0.43, "Hf": 0.52, "Ta": 0.04}, "threshold_shift_V": 0.747, "largest_force_left_eV_per_angstrom": 0.066, "dopants": {"Ta": {"effective_coordination_number": 4.83, "oxygen_bond_angstrom": 1.922, "share_of_its_oxygens_on_Si": 0.14, "share_of_its_oxygens_on_Hf": 0.57}}, "Si_O_Si_bridges": 44, "oxygens_on_one_Si": 8, "O_O_bonds": 0}, "structure_from_the_learned_potentials": {"cell_angstrom": [10.5, 10.5, 32.0], "elements": "Si Si O O Si O Si O Si Si O O O O O O Si O O Si O O Si O O O O O Si O O O O Si O O Si Si O O Si O Si Si O O Si Si O O O O O O Si O O O O O O O Si O O Si O Si Si O O Si O O O O O O Hf O Hf O O O Hf O O O O O O O Hf O O Hf O O O Hf O Hf Hf Hf Hf O Hf O Hf Hf O Hf O O O O O Hf O O Hf Hf O O Hf Hf O O O O O O O O O Hf Hf O O O Hf O Hf Hf O O Ta Ta Ta O O Ta O O O Ta O Ta Ta Ta O O Ta O O O O Ta Ta O O O O O O O O O Ta O O O O O O O", "tags": "010100001110000111011110010011111110011000011100010101100011100111101110222111122111211111221222111121221221211221212112212121111211122211211112111111111111111111111111111111111111111111", "positions_angstrom": [[4.026, 0.804, 6.312], [8.332, 5.802, 11.817], [7.85, 9.579, 5.466], [8.1, 6.149, 10.231], [6.425, 9.243, 6.223], [7.815, 1.216, 8.679], [9.622, 6.257, 6.141], [5.628, 2.714, 8.959], [3.655, 7.087, 13.143], [2.515, 2.594, 10.82], [0.954, 5.466, 11.856], [0.784, 2.546, 5.621], [5.471, 4.987, 5.672], [0.204, 5.222, 5.44], [9.85, 6.064, 7.759], [4.997, 7.96, 12.84], [7.171, 2.515, 9.387], [1.757, 10.008, 9.757], [6.724, 6.075, 7.733], [7.133, 5.374, 9.136], [10.3, 4.347, 9.775], [3.5, 3.83, 10.39], [0.105, 4.204, 11.349], [9.876, 7.841, 5.794], [8.093, 5.905, 5.631], [0.977, 9.752, 15.056], [2.8, 4.302, 5.56], [1.184, 4.244, 7.633], [6.529, 7.564, 13.025], [7.232, 2.458, 11.022], [1.639, 6.142, 9.389], [2.171, 2.01, 9.365], [9.66, 3.28, 15.549], [4.666, 4.011, 9.275], [5.692, 5.131, 9.862], [3.598, 0.368, 7.845], [8.024, 10.09, 8.589], [1.863, 6.467, 10.976], [3.93, 5.997, 14.299], [4.524, 2.376, 6.155], [1.084, 0.961, 5.924], [5.212, 10.276, 5.839], [9.383, 9.387, 6.035], [8.392, 9.698, 11.505], [3.903, 3.508, 13.283], [3.283, 1.517, 11.727], [1.238, 4.073, 6.021], [2.177, 0.593, 8.634], [4.113, 4.438, 7.812], [2.516, 8.092, 13.686], [6.049, 7.687, 5.825], [3.312, 6.444, 11.68], [2.629, 0.649, 5.443], [7.69, 9.626, 10.07], [7.308, 1.782, 12.486], [6.734, 9.429, 7.825], [9.28, 9.691, 7.64], [1.032, 0.646, 7.511], [7.833, 3.914, 8.874], [1.08, 2.934, 11.564], [9.906, 9.521, 11.04], [10.432, 10.447, 5.342], [4.257, 4.004, 6.255], [8.358, 0.568, 12.365], [6.876, 6.043, 12.504], [1.006, 9.471, 11.086], [1.413, 10.168, 12.466], [0.467, 5.274, 8.653], [2.032, 9.633, 13.871], [7.504, 8.635, 12.308], [7.666, 2.731, 13.754], [6.55, 6.152, 6.138], [5.676, 9.792, 25.846], [8.142, 8.372, 24.503], [3.126, 9.915, 25.959], [7.618, 4.574, 19.699], [3.51, 0.543, 18.878], [0.258, 1.134, 23.892], [7.004, 9.254, 15.945], [0.149, 9.943, 26.002], [9.978, 1.368, 25.649], [9.658, 9.247, 21.671], [0.408, 8.314, 23.93], [1.011, 0.693, 20.407], [9.744, 4.706, 25.516], [9.481, 2.154, 19.851], [6.589, 3.718, 21.938], [7.718, 6.33, 22.389], [4.208, 2.651, 22.041], [0.503, 4.805, 23.866], [3.237, 6.573, 25.887], [8.166, 4.52, 24.332], [6.14, 1.652, 21.659], [0.741, 3.032, 25.796], [8.61, 6.398, 25.977], [6.897, 9.977, 24.276], [9.989, 5.407, 20.527], [2.854, 8.555, 20.695], [1.454, 2.704, 22.242], [1.455, 1.38, 18.469], [5.705, 1.316, 24.04], [4.799, 8.568, 21.735], [4.381, 8.255, 25.397], [2.07, 3.028, 24.27], [2.4, 8.06, 18.765], [2.893, 8.282, 23.983], [1.782, 9.978, 24.353], [6.85, 8.06, 17.402], [4.432, 1.068, 25.65], [9.969, 1.559, 21.667], [9.832, 7.959, 17.511], [9.803, 8.047, 25.554], [0.55, 6.458, 25.858], [4.844, 4.269, 19.892], [2.971, 4.82, 24.042], [8.411, 7.277, 19.793], [5.958, 1.759, 26.658], [0.828, 4.696, 21.79], [6.645, 2.026, 19.702], [8.828, 2.978, 26.358], [7.107, 6.347, 24.459], [8.348, 1.39, 18.435], [8.216, 0.888, 24.928], [8.042, 1.227, 22.168], [4.5, 4.956, 25.551], [4.541, 4.697, 21.92], [2.618, 4.863, 21.006], [3.328, 0.071, 14.099], [4.51, 6.652, 21.929], [3.657, 3.032, 25.72], [5.951, 8.179, 20.077], [5.513, 5.046, 23.846], [5.425, 10.413, 16.235], [5.729, 6.784, 25.834], [2.911, 1.164, 24.128], [1.864, 6.482, 24.289], [2.817, 4.6, 18.862], [5.471, 8.394, 23.725], [6.189, 4.311, 26.338], [8.079, 10.147, 19.482], [2.886, 1.309, 21.161], [1.291, 6.714, 22.266], [10.3, 9.75, 16.635], [7.018, 2.825, 25.418], [4.227, 2.228, 15.329], [0.212, 6.185, 15.327], [8.023, 8.854, 20.732], [7.626, 3.681, 15.396], [1.018, 8.502, 21.631], [5.879, 1.134, 12.922], [9.11, 4.363, 12.009], [9.173, 6.934, 14.651], [8.142, 5.465, 15.203], [1.862, 10.09, 22.363], [1.215, 3.545, 17.79], [6.159, 3.821, 18.622], [4.6, 0.195, 21.463], [4.154, 1.024, 17.128], [5.419, 7.307, 18.424], [8.151, 4.743, 21.467], [1.304, 7.926, 11.165], [9.061, 8.735, 15.165], [4.154, 1.657, 13.448], [10.197, 1.108, 17.551], [9.581, 5.203, 17.572], [1.382, 9.608, 17.933], [1.89, 4.057, 15.104], [9.932, 6.581, 18.741], [3.831, 4.276, 15.147], [2.545, 2.692, 19.674], [5.861, 4.166, 15.354], [3.588, 4.703, 16.986], [2.387, 1.265, 16.68], [6.928, 7.668, 14.581], [6.036, 5.553, 17.848], [6.802, 9.466, 22.099], [9.275, 6.79, 12.772], [9.501, 3.54, 22.13], [0.427, 4.368, 16.262], [4.95, 2.597, 17.771], [7.539, 2.956, 17.234], [4.116, 8.419, 17.66], [3.822, 6.463, 19.131], [8.242, 0.028, 16.784], [1.418, 6.208, 18.431], [0.542, 7.99, 19.911]]}, "structure_after_r2SCAN": {"cell_angstrom": [10.5, 10.5, 32.0], "elements": "Si Si O O Si O Si O Si Si O O O O O O Si O O Si O O Si O O O O O Si O O O O Si O O Si Si O O Si O Si Si O O Si Si O O O O O O Si O O O O O O O Si O O Si O Si Si O O Si O O O O O O Hf O Hf O O O Hf O O O O O O O Hf O O Hf O O O Hf O Hf Hf Hf Hf O Hf O Hf Hf O Hf O O O O O Hf O O Hf Hf O O Hf Hf O O O O O O O O O Hf Hf O O O Hf O Hf Hf O O Ta Ta Ta O O Ta O O O Ta O Ta Ta Ta O O Ta O O O O Ta Ta O O O O O O O O O Ta O O O O O O O", "tags": "010100001110000111011110010011111110011000011100010101100011100111101110222111122111211111221222111121221221211221212112212121111211122211211112111111111111111111111111111111111111111111", "positions_angstrom": [[4.026, 0.804, 6.312], [8.45, 5.8, 11.792], [7.85, 9.579, 5.466], [8.156, 6.126, 10.212], [6.425, 9.243, 6.223], [7.815, 1.216, 8.679], [9.622, 6.257, 6.141], [5.628, 2.714, 8.959], [3.845, 7.044, 13.138], [2.579, 2.58, 10.829], [1.089, 5.411, 11.856], [0.784, 2.546, 5.621], [5.471, 4.987, 5.672], [0.204, 5.222, 5.44], [9.85, 6.064, 7.759], [5.175, 7.938, 12.851], [7.185, 2.527, 9.372], [1.813, 9.972, 9.732], [6.724, 6.075, 7.733], [7.157, 5.373, 9.127], [10.338, 4.337, 9.789], [3.508, 3.848, 10.375], [0.193, 4.178, 11.352], [9.876, 7.841, 5.794], [8.093, 5.905, 5.631], [1.241, 9.78, 15.033], [2.8, 4.302, 5.56], [1.184, 4.244, 7.633], [6.707, 7.56, 13.061], [7.324, 2.501, 11.005], [1.667, 6.115, 9.394], [2.187, 1.993, 9.388], [10.011, 3.262, 15.506], [4.685, 4.022, 9.269], [5.722, 5.129, 9.863], [3.598, 0.368, 7.845], [8.024, 10.09, 8.589], [2.002, 6.408, 10.978], [4.194, 5.982, 14.308], [4.524, 2.376, 6.155], [1.084, 0.961, 5.924], [5.212, 10.276, 5.839], [9.383, 9.387, 6.035], [8.533, 9.668, 11.48], [4.202, 3.506, 13.266], [3.419, 1.551, 11.725], [1.238, 4.073, 6.021], [2.177, 0.593, 8.634], [4.113, 4.438, 7.812], [2.711, 8.056, 13.689], [6.049, 7.687, 5.825], [3.456, 6.379, 11.696], [2.629, 0.649, 5.443], [7.794, 9.585, 10.068], [7.497, 1.77, 12.436], [6.734, 9.429, 7.825], [9.28, 9.691, 7.64], [1.032, 0.646, 7.511], [7.844, 3.915, 8.831], [1.144, 2.893, 11.579], [10.035, 9.394, 11.049], [10.432, 10.447, 5.342], [4.257, 4.004, 6.255], [8.57, 0.588, 12.251], [7.023, 6.041, 12.521], [1.134, 9.407, 11.081], [1.579, 10.131, 12.439], [0.467, 5.274, 8.653], [2.257, 9.612, 13.824], [7.645, 8.669, 12.352], [7.916, 2.648, 13.737], [6.55, 6.152, 6.138], [6.175, 9.771, 25.838], [8.641, 8.352, 24.495], [3.626, 9.895, 25.951], [8.031, 4.534, 19.665], [3.888, 0.494, 18.866], [0.747, 1.115, 23.884], [7.355, 9.239, 15.936], [0.649, 9.922, 25.994], [10.477, 1.348, 25.641], [10.127, 9.212, 21.678], [0.91, 8.288, 23.933], [1.454, 0.638, 20.427], [10.244, 4.685, 25.508], [9.942, 2.127, 19.836], [7.055, 3.698, 21.924], [8.2, 6.306, 22.377], [4.638, 2.64, 22.055], [1.002, 4.781, 23.863], [3.737, 6.552, 25.879], [8.665, 4.5, 24.324], [6.608, 1.646, 21.658], [1.241, 3.011, 25.788], [9.11, 6.378, 25.969], [7.397, 9.956, 24.268], [10.449, 5.359, 20.495], [3.308, 8.543, 20.664], [1.91, 2.682, 22.231], [1.825, 1.368, 18.472], [6.205, 1.296, 24.032], [5.254, 8.555, 21.74], [4.88, 8.234, 25.389], [2.57, 3.007, 24.262], [2.816, 8.06, 18.728], [3.393, 8.261, 23.975], [2.282, 9.958, 24.345], [7.239, 8.064, 17.409], [4.932, 1.048, 25.642], [10.431, 1.55, 21.655], [10.204, 7.961, 17.546], [10.302, 8.027, 25.546], [1.05, 6.438, 25.85], [5.262, 4.229, 19.873], [3.471, 4.799, 24.034], [8.849, 7.239, 19.828], [6.458, 1.738, 26.65], [1.287, 4.677, 21.786], [7.092, 2.026, 19.706], [9.328, 2.958, 26.35], [7.606, 6.326, 24.452], [8.756, 1.375, 18.435], [8.716, 0.868, 24.92], [8.51, 1.212, 22.169], [5.0, 4.935, 25.543], [4.996, 4.676, 21.9], [3.062, 4.845, 20.997], [3.554, 0.044, 14.036], [4.951, 6.635, 21.915], [4.156, 3.012, 25.712], [6.399, 8.151, 20.093], [6.008, 5.026, 23.838], [5.76, 10.376, 16.14], [6.229, 6.764, 25.826], [3.41, 1.143, 24.12], [2.364, 6.462, 24.281], [3.198, 4.58, 18.833], [5.961, 8.363, 23.723], [6.688, 4.291, 26.33], [8.554, 10.121, 19.494], [3.345, 1.286, 21.136], [1.749, 6.698, 22.259], [10.64, 9.734, 16.641], [7.518, 2.805, 25.41], [4.555, 2.188, 15.284], [0.49, 6.146, 15.239], [8.486, 8.835, 20.751], [7.974, 3.622, 15.366], [1.5, 8.487, 21.616], [6.087, 1.081, 12.856], [9.208, 4.359, 12.025], [9.449, 6.901, 14.575], [8.445, 5.41, 15.106], [2.373, 10.06, 22.362], [1.554, 3.551, 17.797], [6.558, 3.804, 18.585], [5.065, 0.185, 21.439], [4.522, 0.972, 17.107], [5.836, 7.294, 18.442], [8.613, 4.73, 21.416], [1.506, 7.885, 11.189], [9.366, 8.672, 15.187], [4.384, 1.637, 13.405], [10.576, 1.092, 17.528], [9.94, 5.211, 17.55], [1.764, 9.592, 17.894], [2.262, 4.079, 15.167], [10.348, 6.569, 18.736], [4.2, 4.239, 15.132], [2.967, 2.67, 19.648], [6.212, 4.131, 15.377], [4.028, 4.582, 17.019], [2.754, 1.301, 16.692], [7.19, 7.634, 14.596], [6.452, 5.549, 17.845], [7.262, 9.457, 22.103], [9.445, 6.8, 12.681], [9.948, 3.526, 22.113], [0.75, 4.363, 16.256], [5.423, 2.475, 17.75], [7.96, 2.952, 17.223], [4.549, 8.441, 17.683], [4.217, 6.444, 19.097], [8.58, 0.024, 16.793], [1.823, 6.207, 18.346], [1.0, 7.939, 19.908]]}, "run_times": ["melt and quench of 2 cells with the learned potential PET-MAD, 64 runs (186 atoms): 2,757 to 5,511 s each on 4 vCPUs (AMD EPYC, Intel Xeon).", "r²SCAN relaxation, 128 runs (186 atoms): 140 to 1,916 s each on 16 vCPUs (AMD EPYC, Intel Xeon).", "HSE06 single point, 4 runs (186 atoms): 699 to 1,373 s each on 16 vCPUs (AMD EPYC, Intel Xeon)."]}